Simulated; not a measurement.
{"formula": "Cu3SiO4", "space_group": "I-42m", "property": "orbital make-up of the electronic states", "method": {"name": "r²SCAN, with Löwdin's projections of the states", "program": "our DFT code", "known_error": "In our tests on 61 crystals, our DFT code and VASP agreed within 0.05 eV on a centre and 1 point on a share nine times in ten, but another choice of orbitals often changes a share by 10 to 60% of itself, and typically moves a centre by 0.1 eV, or by 0.3 for an early metal's d and 0.7 for a metal's p."}, "notes": ["Our DFT code projects the states on free atoms' orbitals, made orthogonal by Löwdin's method, and our own script averages over energy, so counts and shares are approximate.", "A shell's centre is the mean energy of the middle 80% of its filled states, over all its element's atoms, and its marks are the means around their 10% and 90% points. Its count includes its share of the bonds, so a formally empty shell has one too.", "What a shell has below the lowest energy that is counted, as in the 2s bands of N, O and F, is left out, so its count can be short.", "Energies are from the Fermi level, and states are counted down to −12 eV. A shell may have gaps between its marks, so its centre is a mean and needn't be a level. Weight in a distant band can pull a mark far out, and the centre too.", "Densities of states are of both spins, and are converged to about 5%, except beside narrow peaks and in dips. Those at the Fermi level are averaged over about 0.1 eV, so beside a steep edge they take in its tail.", "The rest of the states lies in shells that aren't named, such as most elements' outer s, or in no orbital, as between the atoms. Most metals' empty p shells aren't projected on, so their neighbours' counts and shares take in part of that weight.", "The remaining notes are on the crystal's structure and ground state.", "r²SCAN binds monovalent Cu in oxides too weakly against divalent Cu and the metal, by about 0.1 eV for each Cu atom in our test against measurement. So it makes Cu₂O unstable against CuO and Cu, though the real one is stable.", "Without a U, r²SCAN can turn an insulating oxide or halide with moments into a metal.", "r²SCAN can give a metal moments that are too large, or that the real one lacks, and can choose the wrong order."], "caution": "The crystal's structure or ground state is in some doubt; see the notes after the results.", "values": {"filled_shells": {"Cu 3d": {"electrons_per_atom": 9.6, "centre_eV": -1.36, "lower_mark_eV": -3.6, "upper_mark_eV": -0.4}, "Si 3p": {"electrons_per_atom": 0.9, "centre_eV": -6.9, "lower_mark_eV": -7.7, "upper_mark_eV": -2.5}, "O 2p": {"electrons_per_atom": 5.2, "centre_eV": -5.73, "lower_mark_eV": -7.9, "upper_mark_eV": -2.5}}, "states_at_the_fermi_level_per_eV_per_atom": 0.61, "mean_states_per_eV_per_atom_in_ranges_from_the_fermi_level": {"−1.5 to 0 eV": 1.6, "−0.3 to 0 eV": 0.76, "0 to 0.3 eV": 0.41, "0 to 1.5 eV": 0.097}, "shares_at_the_fermi_level_percent": {"Cu 3d": 77, "O 2p": 20, "Si 3p": 1, "the rest": 2}, "states_at_the_fermi_level_per_eV_per_atom_of_its_element": {"Cu 3d": 1.26, "Si 3p": 0.031, "O 2p": 0.25}}, "structure": {"cell": {"a": 4.44, "c": 8.912}, "sites": [["Cu", "2a", 0, 0, 0], ["Cu", "4d", 0, 0.5, 0.25], ["Si", "2b", 0, 0, 0.5], ["O", "8i", 0.2137, 0.2137, 0.3947]], "relaxed_in": "r²SCAN", "starting_structure": "a calculated one from the Open Quantum Materials Database"}, "ground_state": {"method": "r²SCAN", "program": "our DFT code", "energy_above_hull_meV_per_atom": 144, "magnetic_order": "ferromagnetic", "kind_of_order_is_decided_in_this_method": false}, "notes_on_the_results": {"notes": ["Within 1.5 eV of the Fermi level the density of states, per eV and atom and averaged over about 0.1 eV, is highest (2.30) at −1.35 eV. It stays above half of that from −2.18 to −0.33 eV, which reaches beyond those 1.5 eV. Within 1.5 eV of the Fermi level it is lowest (0.007) at +0.50 eV.", "The remaining notes are on the crystal's structure and ground state.", "The magnetic order is undecided, since the lowest states are too close to rank with confidence.", "The Cu ions lie on a symmetry axis and, by a rough count from the net moment, may have their d level partly filled, and no run started from a Jahn–Teller distortion that alternates from ion to ion. So r²SCAN could have missed a gap that needs such a distortion, or an order of the orbitals or charges."]}, "run_times": {"this_property": ["Our DFT code, r²SCAN single point with density of states (8 atoms, 9×9×9 k-mesh, 17×17×17 k-mesh for the density of states, spin-polarised): 49 s on 16 vCPUs (AMD EPYC)."]}}